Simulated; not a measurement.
{"formula": "Hf2FeAu", "space_group": "P4/mmm", "property": "orbital make-up of the electronic states", "method": {"name": "r²SCAN, with Löwdin's projections of the states", "program": "our DFT code", "known_error": "In our tests on 61 crystals, our DFT code and VASP agreed within 0.05 eV on a centre and 1 point on a share nine times in ten, but another choice of orbitals often changes a share by 10 to 60% of itself, and typically moves a centre by 0.1 eV, or by 0.3 for an early metal's d and 0.7 for a metal's p."}, "notes": ["Our DFT code projects the states on free atoms' orbitals, made orthogonal by Löwdin's method, and our own script averages over energy, so counts and shares are approximate.", "A shell's centre is the mean energy of the middle 80% of its filled states, over all its element's atoms, and its marks are the means around their 10% and 90% points. Its count includes its share of the bonds, so a formally empty shell has one too.", "Energies are from the Fermi level, and states are counted down to −12 eV, or −17 for Hf 5d. A shell may have gaps between its marks, so its centre is a mean and needn't be a level. Weight in a distant band can pull a mark far out, and the centre too.", "Densities of states are of both spins, and are converged to about 5%, except beside narrow peaks and in dips. Those at the Fermi level are averaged over about 0.1 eV, so beside a steep edge they take in its tail.", "The rest of the states lies in shells that aren't named, such as most elements' outer s, or in no orbital, as between the atoms. Most metals' empty p shells aren't projected on, so their neighbours' counts and shares take in part of that weight.", "These states are calculated without spin–orbit coupling, which would split Au 5d and Hf 5d.", "The remaining notes are on the crystal's structure and ground state.", "r²SCAN puts the magnetic metals Cr, Fe and Co too low in energy beside many of their compounds, so one that has been made can seem unstable, most of all where that element is among its competing phases.", "r²SCAN can give a metal moments that are too large, or that the real one lacks, and can choose the wrong order."], "structure": {"cell": {"a": 3.234, "c": 6.78}, "sites": [["Hf", "2g", 0, 0, 0.2258], ["Fe", "1c", 0.5, 0.5, 0], ["Au", "1d", 0.5, 0.5, 0.5]], "relaxed_in": "r²SCAN", "starting_structure": "a calculated one from the Alexandria database"}, "values": {"filled_shells": {"Hf 5d": {"electrons_per_atom": 3.1, "centre_eV": -2.49, "lower_mark_eV": -5.7, "upper_mark_eV": -0.5}, "Fe 3d": {"electrons_per_atom": 6.9, "centre_eV": -1.96, "lower_mark_eV": -3.3, "upper_mark_eV": -0.7}, "Au 5d": {"electrons_per_atom": 9.5, "centre_eV": -5.47, "lower_mark_eV": -6.3, "upper_mark_eV": -3.8}}, "states_at_the_fermi_level_per_eV_per_atom": 0.6, "mean_states_per_eV_per_atom_in_ranges_from_the_fermi_level": {"−1.5 to 0 eV": 0.87, "−0.3 to 0 eV": 0.68, "0 to 0.3 eV": 0.6, "0 to 1.5 eV": 0.72}, "shares_at_the_fermi_level_percent": {"Hf 5d": 54, "Fe 3d": 18, "Au 5d": 5, "the rest": 23}, "states_at_the_fermi_level_per_eV_per_atom_of_its_element": {"Hf 5d": 0.65, "Fe 3d": 0.44, "Au 5d": 0.13}}, "ground_state": {"method": "r²SCAN", "program": "our DFT code", "energy_above_hull_meV_per_atom": 75, "magnetic_order": "antiferromagnetic"}, "notes_on_the_results": {"notes": ["Within 1.5 eV of the Fermi level the density of states, per eV and atom and averaged over about 0.1 eV, is highest (1.16) at −1.00 eV. Within 1.5 eV of the Fermi level it is lowest (0.51) at the upper end of that range."]}, "run_times": {"this_property": ["Our DFT code, r²SCAN single point with density of states (8 atoms, 363 k-points, 2,000-point k-mesh for the density of states, spin-polarised): 23 s on 16 vCPUs (AMD EPYC)."]}}